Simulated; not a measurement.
{"formula": "LaAu2Al2", "space_group": "I4/mmm", "property": "electric field gradients and quadrupole couplings", "method": {"name": "r²SCAN", "program": "dft", "known_error": "These runs use's own PAW data, which differ from the ground state's."}, "notes": ["The gradients are for atoms at rest. Vzz is the tensor's principal value of largest size. A coupling is the size of eQVzz/h, for the isotope's tabulated quadrupole moment Q (Stone, IAEA, INDC(NDS)-0833, 2021).", "Spin–orbit coupling is left out, which can move the gradients at and beside Au. In our tests it moved some heavy elements' by next to nothing, and Bi's in Bi₂Se₃ by over half."], "caution": "Some of these results are doubtful; see the notes after them.", "values": {"sites": {"La": {"Vzz_1e21_V_per_m2": 9.82, "asymmetry": 0.0, "isotope": "139La", "quadrupole_coupling_size_MHz": 48.9, "highest_NQR_line_MHz": 10.5}, "Au": {"Vzz_1e21_V_per_m2": 4.14, "asymmetry": 0.0, "Vzz_axis": "along c (towards a neighbouring Au)", "isotope": "197Au", "quadrupole_coupling_size_MHz": 54.7, "highest_NQR_line_MHz": 27.4}, "Al": {"Vzz_1e21_V_per_m2": -1.02, "asymmetry": 0.0, "isotope": "27Al", "quadrupole_coupling_size_MHz": 3.63, "highest_NQR_line_MHz": 1.09}}}, "structure": {"cell": {"a": 4.333, "c": 11.195}, "sites": [["La", "2a", 0, 0, 0], ["Au", "4e", 0, 0, 0.3753], ["Al", "4d", 0, 0.5, 0.25]], "relaxed_in": "r²SCAN", "starting_structure": "a calculated one from the Open Quantum Materials Database"}, "ground_state": {"method": "r²SCAN", "program": "dft", "energy_above_hull_meV_per_atom": 0, "magnetic_order": "none"}, "notes_on_the_results": {"notes": ["By Löwdin's projections in the DFT code, Au's d orbitals hold 9.55 electrons, and dxy + dx²−y² − (dxz + dyz)/2 − dz² is −0.03, with z along the axis of Vzz. These counts move charge from anions to cations, so they compare only between sites with like neighbours, and to about 0.03 electron. A positive imbalance makes Vzz more positive, but uneven p orbitals, which aren't counted, often outweigh it.", "The gradient at Au is less sure than the known error says. Those of linear gold(I) were 11 to 38% too small, and those of square-planar gold(III) up to 1.9 mm/s off, most of all where the measured one is near zero.", "At La and Al, a coarser mesh of k-points may change the gradient by up to a quarter, or by 0.04 × 10²¹ V/m² where it is small."]}, "run_times": {"this_property": ["r²SCAN single point with electric field gradients (5 atoms, 4,000 k-points): 2.0 min on 4 vCPUs (Intel Xeon).", "r²SCAN single point with electric field gradients on a coarser k-mesh as a check (5 atoms, 1,944 k-points): 36 s on 4 vCPUs (Intel Xeon).", "r²SCAN single point (5 atoms, 864 k-points): 10 s on 4 vCPUs (AMD EPYC).", "Together these used 11 vCPU-minutes."]}}